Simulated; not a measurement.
{"formula": "EuTaO4", "space_group": "C2/c", "property": "magnetic ground state among collinear orders", "method": {"name": "r²SCAN", "program": "dft", "known_error": "On compounds whose moments are Eu's in our tests, it told rightly whether a magnet has a net moment or is an antiferromagnet in 40 of 65, gave a net moment to 25 of the 51 antiferromagnets, and gave moments to all 6 that have no magnetic order. Its competing phases and elements may have used one too. Put on one zero, their energies agreed within 0.13 meV per atom in nine of ten, but about one magnetic run in fifty ended in another state."}, "notes": ["The moments are spins alone, and a site's is that within a sphere whose radius is about 0.4 of its atom's shortest bond.", "A label such as O2 counts that element's sites, in the structure's order.", "The values with spin–orbit coupling rest on a further run, with no atom moved and the spins started along c. All the others leave it out.", "r²SCAN puts Eu's filled 4f levels too high, which narrows the gap of a compound of divalent Eu or closes it, and its volume can be 5% too small. It also binds trivalent Eu too weakly, by about 0.6 eV for each Eu atom beyond its usual error, in our test against measurement.", "Beside the open 4f shell of trivalent Ce, Eu or Yb, the gap in r²SCAN usually opens at the 4f levels, and was 4 to 8 times too narrow in our tests on five oxides."], "caution": "Some of these results are doubtful; see the notes after them.", "values": {"magnetic_order": "ferromagnetic", "kind_of_order_is_decided_in_this_method": false, "net_moment_μB_per_formula_unit": 6.0, "magnetisation_T": 0.92, "site_moments_μB": {"Eu": 5.95, "O2": -0.03}, "with_spin_orbit": {"sizes_of_spin_moments_μB": {"Eu": 5.92}, "net_spin_moment_μB_per_formula_unit": 5.97}, "without_it_on_the_same_k_points": {"sizes_of_spin_moments_μB": {"Eu": 5.95}, "net_spin_moment_μB_per_formula_unit": 6.0}, "list_of_orders": [{"order": "parallel spins", "energy_meV_per_magnetic_atom": 0}, {"order": "spins opposed in all of the Eu–Eu pairs at 3.78 Å and none at 3.86 Å", "energy_meV_per_magnetic_atom": 0.1}, {"order": "spins opposed in all of the Eu–Eu pairs at 3.78 Å and all at 3.86 Å", "energy_meV_per_magnetic_atom": 0.2}, {"order": "spins opposed in half of the Eu–Eu pairs at 3.78 Å and all at 3.86 Å", "energy_meV_per_magnetic_atom": 0.3}]}, "structure": {"cell": {"a": 7.081, "b": 11.075, "c": 5.104, "beta": 130.32}, "sites": [["Eu", "4e", 0, 0.131, 0.25], ["Ta", "4e", 0, 0.6011, 0.25], ["O", "8f", 0.1551, 0.2904, 0.6639], ["O", "8f", 0.2373, 0.4695, 0.2049]], "relaxed_in": "r²SCAN", "starting_structure": "a calculated one from the Materials Project"}, "ground_state": {"method": "r²SCAN", "program": "dft", "energy_above_hull_meV_per_atom": 0}, "notes_on_the_results": {"notes": ["By their coarse meshes of k-points, the list's energies can be several meV off.", "The lowest orders that were compared lie within 1 meV per magnetic atom of each other, so in this method the crystal would order only below about 10 K, if at all, unless other pairs of spins couple more strongly.", "Its Eu has a moment of about 6 μB, which marks it as trivalent, or nearly so. The real trivalent ion has no moment in its ground state, since its orbital moment, which is left out here, cancels its spin. r²SCAN also puts its one empty majority-spin 4f level at or just above the Fermi level, which closes any real gap or makes it far too narrow.", "The magnetic order is undecided, since the lowest states are too close to rank with confidence. One of them has opposed spins and no net moment, and the values are for another.", "This is the lowest state found from ten collinear starts. The list's distances and energies, per Eu, are from rougher runs with fewer k-points, on the structure relaxed from parallel spins. The gap depends on the order: in r²SCAN and on the same k-points, another state, with opposed spins and no net moment, has a gap that is 0.23 eV wider. The list leaves out further states, from +0.3 up."]}}